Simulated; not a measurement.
{"formula": "TiMnIrGe", "space_group": "F-43m", "property": "infrared spectrum", "method": {"name": "r²SCAN, from the harmonic vibrations at Γ and the Born charges", "program": "dft", "known_error": "In our tests of r²SCAN on 200 measured infrared and Raman lines of 41 crystals, half of the frequencies were within 1.6% and nine in ten within 7%, soft ones worst, but no intensity was compared with a measurement."}, "notes": ["By symmetry, the optical modes are 3T2, seen in both Raman and infrared spectra.", "Only a few kinds of bond are examined in naming a mode's motion, so it may also stretch others.", "The lines are at their harmonic, transverse frequencies. Stability away from Γ wasn't calculated. Intensities are areas, averaged over directions and for a mole of the formula as it's written. A relative one has the largest as 100. Only the main shares of the kinetic energy are given.", "The values leave out spin–orbit coupling.", "The remaining notes are on the crystal's structure and ground state.", "In an intermetallic compound, boride, carbide or silicide of a transition metal, the gap in r²SCAN can be too wide as well as too narrow."], "structure": {"cell": {"a": 5.969}, "sites": [["Ti", "4a", 0, 0, 0], ["Mn", "4c", 0.25, 0.25, 0.25], ["Ir", "4d", 0.75, 0.75, 0.75], ["Ge", "4b", 0.5, 0.5, 0.5]], "relaxed_in": "r²SCAN", "starting_structure": "a calculated one from the Open Quantum Materials Database"}, "values": {"infrared_active_lines": 3, "strongest_line_cm-1": 265, "its_intensity_km_per_mol": 3261, "total_intensity_km_per_mol": 4576, "highest_polar_longitudinal_frequency_cm-1": 346, "lines": [{"frequency_cm-1": 198, "symmetry": "T2", "relative_intensity": 40, "raman_active": true, "kinetic_energy": "Ge 67%, Ir 32%", "motion": "stretches Ir–Ge"}, {"frequency_cm-1": 247, "symmetry": "T2", "relative_intensity": 0, "raman_active": true, "kinetic_energy": "Mn 42%, Ti 29%, Ir 16%", "motion": "stretches Mn–Ge"}, {"frequency_cm-1": 265, "symmetry": "T2", "relative_intensity": 100, "raman_active": true, "kinetic_energy": "Ti 57%, Mn 43%"}]}, "ground_state": {"method": "r²SCAN", "program": "dft", "energy_above_hull_meV_per_atom": 134, "magnetic_order": "none"}, "notes_on_the_results": {"notes": ["The Born charges, as means over directions and each element's atoms, are 5.60 for Ti, −5.24 for Mn, −4.89 for Ir and 4.53 for Ge. A flat surface's strongest phonon polariton, at which the permittivity is −1, lies at 343 cm⁻¹."]}, "run_times": {"this_property": ["r²SCAN DFPT Γ-point phonons, permittivity and Born charges with their ground state (4 atoms, 432 k-points, further k-points of its own for the field's response): 19 s on 4 vCPUs (Intel Xeon)."]}}